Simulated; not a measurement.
{"formula": "ThPtSn", "space_group": "F-43m", "property": "spin–orbit splittings at the band edges", "method": {"name": "r²SCAN with spin–orbit coupling", "program": "dft", "known_error": "In our tests on 11 semiconductors with no atom heavier than tellurium, r²SCAN's split-off energies were typically 5% under the measured ones (in Carrier and Wei, arXiv:cond-mat/0403409), while its gaps are usually too narrow, and its spin splittings have had only one test against measurement (Sakano et al., arXiv:1205.3005)."}, "notes": ["The bands, and so the gap, were made self-consistent with spin–orbit coupling, with no atom moved.", "Coordinates of k are in the reciprocal axes of the conventional cell.", "The remaining notes are on the crystal's structure and ground state.", "In an intermetallic compound, boride, carbide or silicide of a transition metal, the gap in r²SCAN can be too wide as well as too narrow.", "With spin–orbit coupling a gap in r²SCAN is usually too narrow, so it needn't be nearer the real one than the gap without."], "values": {"r²SCAN_gap_without_the_coupling_eV": 0.87, "r²SCAN_gap_with_the_coupling_eV": 0.74, "valence_top_at": "W", "conduction_bottom_at": "near k = (0.62, 0, 0)", "valence_split_off_energy_eV": 0.56, "valence_spin_splitting_meV": 590, "conduction_spin_splitting_meV": 0}, "structure": {"cell": {"a": 6.797}, "sites": [["Th", "4a", 0, 0, 0], ["Pt", "4c", 0.25, 0.25, 0.25], ["Sn", "4b", 0.5, 0.5, 0.5]], "relaxed_in": "r²SCAN", "starting_structure": "a calculated one from the Materials Project"}, "ground_state": {"method": "r²SCAN", "program": "dft", "energy_above_hull_meV_per_atom": 0, "magnetic_order": "none"}, "notes_on_the_results": {"notes": ["Without the coupling, the valence edge at Γ is a threefold level. With it, the edge there is fourfold, counting spins, and a twofold level lies 561 meV lower, which is the split-off energy.", "Without the coupling, the conduction edge isn't a threefold level that lies clear of the other bands, so it gets no split-off energy.", "Spins at the valence edge: the band's two branches lie 592 meV apart. The edge is a valley away from the k-points at which time reversal makes them meet, so it has no linear coefficient.", "Spins at the conduction edge: the band's two branches lie within 1 meV of each other. The edge is a valley away from the k-points at which time reversal makes them meet, so it has no linear coefficient."]}, "run_times": {"this_property": ["r²SCAN+SOC single point with band energies (3 atoms, 6×6×6 k-mesh, with a search for the band edges over many further k-points): 12 s on 4 vCPUs (AMD EPYC)."]}}